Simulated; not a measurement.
{"formula": "CrF5", "space_group": "P2_1", "property": "refractive index and optical absorption", "method": {"name": "r²SCAN+U+rVV10 by independent particles, moved to HSE06's gap, without excitons, local fields, phonons or spin–orbit coupling", "program": "dft", "known_error": "We have no test on magnets, and in our tests on 54 other crystals with direct gaps over 1.2 eV, it missed the refractive index measured below the gap by 3% on average."}, "notes": ["The onsets share the error of HSE06's gap. In our tests on 44 magnetic insulators of 3d metals, HSE06 missed the measured gap, mostly an edge of absorption, by 0.7 eV on average, and was usually too wide.", "The remaining notes are on the crystal's structure and ground state.", "In our tests on five chlorides and bromides, the gap in r²SCAN with a U was up to 1.5 eV too narrow. We have tested no fluoride, whose gap may be several eV too narrow.", "r²SCAN+U+rVV10 can choose the wrong magnetic order, or give one to a crystal that really has none."], "caution": "Some of these results are doubtful; see the notes after them.", "values": {"refractive_index_at_long_wavelengths": 1.78, "electronic_permittivity": 3.15, "refractive_index_at_589_nm": 1.83, "refractive_index_at_589_nm_by_polarisation": {"perpendicular to the bc plane": 1.76, "along c": 1.82, "along b": 1.92}, "birefringence_at_long_wavelengths": 0.14, "birefringence_at_589_nm": 0.159, "abbe_number": 18, "onset_of_direct_absorption_at_1_per_μm_eV": 3.04, "onset_above_band_gap_eV": 0.02, "onset_of_direct_absorption_at_10_per_μm_eV": 4.94, "direct_absorption_at_589_nm_per_μm": 0, "efficiency_of_an_ideal_solar_cell_0.5_μm_thick_by_direct_absorption_percent": 3.2}, "structure": {"cell": {"a": 5.223, "b": 8.673, "c": 6.75, "beta": 94.22}, "sites": [["Cr", "2a", 0.1818, 0, 0.0557], ["Cr", "2a", 0.2808, 0.4061, 0.5844], ["F", "2a", 0.1506, 0.1325, 0.2385], ["F", "2a", 0.2005, 0.8312, 0.932], ["F", "2a", 0.0213, 0.5873, 0.1196], ["F", "2a", 0.117, 0.405, 0.8346], ["F", "2a", 0.4357, 0.4069, 0.3699], ["F", "2a", 0.4491, 0.0832, 0.9714], ["F", "2a", 0.3912, 0.8907, 0.2601], ["F", "2a", 0.015, 0.9153, 0.5412], ["F", "2a", 0.2855, 0.2123, 0.615], ["F", "2a", 0.317, 0.5985, 0.628]], "relaxed_in": "r²SCAN+U+rVV10 (U = 1 eV on Cr)", "starting_structure": "a guess, made by putting other elements into another crystal's structure, and relaxing or resizing it with learned potentials"}, "ground_state": {"method": "r²SCAN+U+rVV10", "program": "dft", "energy_above_hull_meV_per_atom": 0, "magnetic_order": "antiferromagnetic"}, "notes_on_the_results": {"notes": ["Every transition is moved up by 2.02 eV, which makes the least direct gap 3.03 eV, as in HSE06. That is also its band gap, to within 0.02 eV.", "The transition across r²SCAN+U+rVV10's least direct gap is forbidden or nearly so: its Kane energy 2|p|²/m is under 0.01 eV. No transition at that point up to 3.0 eV higher has a mean Kane energy of 1 eV.", "Some polarisation reaches 1 per μm at 3.03 eV, and at 3.11 eV all of them do, a spread of 0.09 eV. The first polarisation lies along b and the last perpendicular to the bc plane, 90° apart.", "Up to 10 eV, the mean ε₂, smoothed by 0.1 eV, has 5 peaks, of which the lowest in energy and the most prominent are 0.39 at 3.3 eV, 4.2 at 5.3 eV, 4.2 at 6.3 eV and 4.9 at 9.5 eV.", "Sunlight (AM1.5G) offers 1.7 mA/cm² above the band gap of 3.02 eV, of which a film 500 nm thick on a mirror, with no reflection at its front, absorbs 1.3. With only the radiative loss of a perfect absorber with that gap, a film's efficiency would be 3.2%. That is as uncertain as the absorption near the edge.", "The shift exceeds the gap that it corrects, so the strength of the absorption near the edge is uncertain. Where that absorption is strong, the index is uncertain too, even at long wavelengths. In a magnet one shift for all transitions is crude, and those within an ion's own shell, which colour many such crystals, are missing. Local fields would lower the index and the absorption most for light polarised perpendicular to its chains.", "The remaining notes are on the crystal's structure and ground state.", "The crystal's relaxation moved far from the starting structure."]}, "run_times": {"this_property": ["HSE06 single point with band energies (48 atoms, 16 k-points, bands at 5 k-points, spin-polarised): 2.0 min on 32 vCPUs (AMD EPYC).", "r²SCAN+U+rVV10 single point with independent-particle optics (48 atoms, 60 k-points, 30-point k-mesh for the optics, 371 bands, k·p interpolation between the k-points, spin-polarised): 3.0 min on 16 vCPUs (AMD EPYC).", "r²SCAN+U+rVV10 single point with independent-particle optics (48 atoms, 60 k-points, 1 k-point for the optics, 100 empty bands, spin-polarised): 2.6 min on 16 vCPUs (AMD EPYC).", "Together these used 2.5 vCPU-hours."]}}